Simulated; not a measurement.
{"series": "A molecule parts over two of the surface's atoms (the proton's relay: none; the surface: bare Cu₂O(111); the atoms to which its halves are drawn: Cu and O)", "what_changes": "the etchant", "about": "These values are gathered from the members' own records, and the series may have further members that aren't given here. A pair of members is compared in the methods that have both. The methods disagree on it if two put it in opposite orders, each by more than any stated margin, and it's otherwise too close to tell if one is within that margin. Signs are counted likewise. A percentage is null where the mean size is within the margin. Agreement between methods doesn't show that they're right.", "quantities": [{"quantity": "the largest rise on the whole way from the reactants to the products, any desorption included, in eV", "methods_and_checks": ["Plane-wave PAW DFT on slabs in VASP 6.6.1, with no zero-point terms. A learned potential proposed the structures, r²SCAN+rVV10 converged them, and any other method is a single point on those. This sort of step hasn't been checked against measurements. Where 17 saddles from the same search were set against experiments, mostly for small molecules on silicon and metals, r²SCAN+rVV10's energy from the gas was off by 0.38 eV on average (70% of their mean size), and too low in 16. These checks, and any counts of repeated searches, are from calculations in our DFT code, another code. The quickest 26 of 28 steps that were searched afresh in both codes had the same sort of outcome, though in one a search found only a part of the path. Their r²SCAN+rVV10 barriers and other energies differed by a mean 0.018 eV (under 2%), and by at most 0.05 eV but for two reaction energies (0.13 and 0.28 eV), whose searches probably found different products. The other 2 weren't compared. RPBE has no dispersion term, so can put a state that dispersion binds, as it does a large adsorbed molecule, far too high. The methods' agreement is therefore also counted without it."], "members": [{"member": "HBr", "note": "No saddle was found. Its own record lists a doubt.", "r²SCAN+rVV10": 0.0}, {"member": "HCl", "note": "No saddle was found. Its own record lists a doubt.", "r²SCAN+rVV10": 0.0}, {"member": "HF", "note": "No saddle was found. Its own record lists a doubt.", "r²SCAN+rVV10": 0.0}]}, {"quantity": "the reaction energy, in eV", "methods_and_checks": ["Plane-wave PAW DFT on slabs in VASP 6.6.1, with no zero-point terms. A learned potential proposed the structures, r²SCAN+rVV10 converged them, and any other method is a single point on those. This sort of step hasn't been checked against measurements. Where 17 saddles from the same search were set against experiments, mostly for small molecules on silicon and metals, r²SCAN+rVV10's energy from the gas was off by 0.38 eV on average (70% of their mean size), and too low in 16. These checks, and any counts of repeated searches, are from calculations in our DFT code, another code. The quickest 26 of 28 steps that were searched afresh in both codes had the same sort of outcome, though in one a search found only a part of the path. Their r²SCAN+rVV10 barriers and other energies differed by a mean 0.018 eV (under 2%), and by at most 0.05 eV but for two reaction energies (0.13 and 0.28 eV), whose searches probably found different products. The other 2 weren't compared. RPBE has no dispersion term, so can put a state that dispersion binds, as it does a large adsorbed molecule, far too high. The methods' agreement is therefore also counted without it."], "members": [{"member": "HBr", "note": "Its own record lists a doubt. Its path ends as Br (on 1 Cu) + H (on 1 O), with the surface's Cu78–Cu90 formed, and Cu77–Cu84 parted.", "r²SCAN+rVV10": -2.07, "HSE06-D3(BJ)": -2.31, "rev-vdW-DF2": -1.85, "RPBE": -1.35}, {"member": "HCl", "note": "Its own record lists a doubt. Its path ends as Cl (on 1 Cu) + H (on 1 O), with the surface's Cu78–Cu90 formed, and Cu77–Cu84 parted.", "r²SCAN+rVV10": -1.85, "HSE06-D3(BJ)": -1.97, "rev-vdW-DF2": -1.62, "RPBE": -1.11}, {"member": "HF", "note": "Its own record lists a doubt. Its path ends as F (on 1 Cu) + H (on 1 O), with the surface's Cu77–Cu91, Cu78–Cu86 and Cu79–Cu89 formed, and Cu57–Cu78, Cu58–Cu77, Cu77–Cu86, Cu77–Cu89, Cu78–Cu85 and Cu79–Cu91 parted. This value counts from a form of the surface 0.12 eV below the prepared one in r²SCAN+rVV10. ", "r²SCAN+rVV10": -0.98, "HSE06-D3(BJ)": -1.02, "rev-vdW-DF2": -0.79, "RPBE": -0.5}], "agreement": {"margin": 0.03, "all methods but RPBE": {"on_each_member's_sign": {"agree": 3, "disagree": 0}, "on_each_pair's_order": {"agree": 3, "disagree": 0}}, "all methods": {"on_each_member's_sign": {"agree": 3, "disagree": 0}, "on_each_pair's_order": {"agree": 3, "disagree": 0}}, "HSE06-D3(BJ) against r²SCAN+rVV10": {"on_each_member's_sign": {"agree": 3, "disagree": 0}, "on_each_pair's_order": {"agree": 3, "disagree": 0}, "mean_difference": -0.133, "mean_absolute_difference_as_percent_of_the_mean_size": 8.2, "mean_absolute_difference_in_changes_between_members_as_percent_of_their_mean_size": 18.3}, "rev-vdW-DF2 against r²SCAN+rVV10": {"on_each_member's_sign": {"agree": 3, "disagree": 0}, "on_each_pair's_order": {"agree": 3, "disagree": 0}, "mean_difference": 0.213, "mean_absolute_difference_as_percent_of_the_mean_size": 13.1, "mean_absolute_difference_in_changes_between_members_as_percent_of_their_mean_size": 3.7}, "RPBE against r²SCAN+rVV10": {"on_each_member's_sign": {"agree": 3, "disagree": 0}, "on_each_pair's_order": {"agree": 3, "disagree": 0}, "mean_difference": 0.647, "mean_absolute_difference_as_percent_of_the_mean_size": 39.6, "mean_absolute_difference_in_changes_between_members_as_percent_of_their_mean_size": 23.9}}}]}